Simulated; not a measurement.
{"formula": "Cd4As2I3", "space_group": "Pa-3", "property": "relaxed structure and ground state", "method": {"name": "vdW-DF2", "program": "VASP 6.6.1", "in_general": "The crystal is relaxed with density functional theory in VASP, a plane-wave PAW code, using vdW-DF2, a nonlocal van der Waals functional, with spin. DFT starts from a learned potential's guess (PET-MAD or PET-OMat) where that lies near the starting structure, and from the starting structure too where the guess goes far. A few collinear magnetic orders are tried wherever a moment survives, and the relaxation keeps the starting symmetry unless such an order lowers it. All this is at 0 K, for perfectly ordered crystals, without zero-point energy, spin–orbit coupling or a Hubbard U. VASP gives the energies, forces and stresses, and our own optimiser moves the atoms and the cell, with the stress corrected for the finite cutoff.", "caveats": ["Spin–orbit coupling, which is left out, may narrow this gap. In our tests on 207 iodides, pooled over methods from PBE and r²SCAN to hybrids and G₀W₀, it took 0.2 eV off the gap in the median, and up to 0.5."]}, "structure": {"cell": {"a": 13.704}, "sites": [["Cd", "8c", 0.2215, 0.2215, 0.2215], ["Cd", "24d", 0.0024, 0.2432, 0.5344], ["As", "8c", 0.1088, 0.1088, 0.1088], ["As", "8c", 0.4466, 0.4466, 0.4466], ["I", "24d", 0.0616, 0.7383, 0.6854]], "relaxed_in": "vdW-DF2", "starting_structure": "a measured one from the Crystallography Open Database", "before_relaxation": {"space_group": "Pa-3", "cell": {"a": 12.993}, "sites": [["Cd", "8c", 0.2176, 0.2176, 0.2176], ["Cd", "24d", 0.0048, 0.2417, 0.5341], ["As", "8c", 0.1033, 0.1033, 0.1033], ["As", "8c", 0.4467, 0.4467, 0.4467], ["I", "24d", 0.0631, 0.7433, 0.6862]]}}, "values": {"volume_Å3_per_atom": 35.75, "density_g_per_cm3": 5.06, "formation_energy_eV_per_atom": -0.392, "band_gap_eV": 0.69, "least_direct_gap_eV": 0.69, "magnetic_order": "none"}, "measured": ["Measured at an unlisted temperature: a = 12.993 Å (Gallay et al., Acta Crystallographica B, 1975; COD 1001624). The relaxed volume is 17.3% larger. In the measured cell, the relaxed fractional coordinates put every atom within 0.13 Å of its measured place."], "notes_on_the_results": {"notes": ["Relaxed Cd₄As₂I₃: space group Pa-3, 72 atoms in the primitive cell, 35.75 Å³ per atom, 5.06 g/cm³", "Neighbours: Cd1 has 1 As at 2.67 Å and 3 I at 3.06 Å [CdAsI₃, with angles of 91 and 125°]. Cd2 has 2 As at 2.70 and 2.72 Å (146° apart) and 2 I at 3.15 and 3.46 Å [CdAs₂I₂, with angles of 79 to 146°; 2 more I at 3.87 to 3.94 Å]. As1 has 4 Cd (1 at 2.67 and 3 at 2.70 Å). As2 has 1 As at 2.53 Å and 3 Cd at 2.72 Å. I has 3 Cd (1 at 3.06, 1 at 3.15 and 1 at 3.46 Å). The shortest Cd–Cd distance is 3.98 Å.", "Formation energy: −0.392 eV per atom, from hcp Cd (space group P6_3/mmc), grey As (space group R-3m) and solid I₂ (space group Cmce).", "Magnetism: no moments survive from a start with parallel spins.", "Band gap (vdW-DF2): 0.69 eV, direct, at Γ. Spin–orbit coupling, which is left out, may narrow this gap. In our tests on 207 iodides, pooled over methods from PBE and r²SCAN to hybrids and G₀W₀, it took 0.2 eV off the gap in the median, and up to 0.5."]}, "run_times": {"this_calculation": ["The learned potential PET-MAD, first guess at the structure, which DFT may not use (72 atoms): 12 s on 4 vCPUs (Intel Xeon).", "VASP, vdW-DF2 single point, 2 runs (72 atoms): 22 min (4 k-points, spin-polarised, light settings) and 23 min (16 k-points) on 32 vCPUs (AMD EPYC).", "The learned potential PET-OMat, finite-difference Hessian to precondition DFT's relaxation, 3 runs (72 atoms): 10 to 16 s each on 4 vCPUs (Intel Xeon), summing to 37 s.", "VASP, vdW-DF2 relaxation, 3 runs (72 atoms): from 36 min (4 k-points, 4 steps) to 87 min (4 k-points, 5 steps) on 32 vCPUs (AMD EPYC), summing to 2.8 h.", "VASP, vdW-DF2 single point with band energies (72 atoms, 3×3×3 k-mesh, bands at 20 k-points): 72 min on 32 vCPUs (AMD EPYC).", "Together these used 153 vCPU-hours."]}}